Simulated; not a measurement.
{"formula": "K2PdCl4", "space_group": "P4/mmm", "property": "large polarons", "method": {"name": "r²SCAN+rVV10, by Fröhlich's model and Feynman's solution of it, from the band masses, the Born charges and the vibrations at Γ, with the response to a field in r²SCAN", "program": "dft", "known_error": "In our tests on six simple semiconductors and halides, the electrons' coupling lay within 20% of the value that follows from measurements in five (listed by Devreese, arXiv:cond-mat/0004497) and was half of it in CuCl (whose measured phonon we took from memory), and holes, edges of d or f bands and compounds of Pb, Bi or Po weren't tested."}, "notes": ["Masses are in electron masses, at the polar phonons' energy from each band edge, and α is the Fröhlich coupling. The model leaves out short-range forces, which can trap a carrier whatever its α.", "The remaining notes are on the crystal's structure and ground state.", "In our tests on compounds of Rh, Ir, Pd, Pt or Au with oxygen or a halogen, the gap in r²SCAN+rVV10 was typically 30 to 50% narrower than HSE06's, which may itself be too wide."], "structure": {"cell": {"a": 7.002, "c": 4.008}, "sites": [["K", "2e", 0, 0.5, 0.5], ["Pd", "1a", 0, 0, 0], ["Cl", "4j", 0.2339, 0.2339, 0]], "relaxed_in": "r²SCAN+rVV10", "starting_structure": "a measured one from the Crystallography Open Database"}, "values": {"electron_frohlich_coupling": 4.15, "electron_polaron_binding_meV": 93, "electron_polaron_mass_m_e": 3.5, "hole_frohlich_coupling": 7.59, "hole_polaron_binding_meV": null, "hole_polaron_mass_m_e": null, "mean_longitudinal_polar_phonon_meV": 21}, "ground_state": {"method": "r²SCAN+rVV10", "program": "dft", "energy_above_hull_meV_per_atom": 0, "magnetic_order": "none"}, "notes_on_the_results": {"notes": ["ε∞ is 2.73 and ε₀ is 4.55, and 1/ε∞ − 1/ε₀, as a mean over directions, is 0.146. The longitudinal polar modes that screen most lie between 14 and 41 meV.", "Electrons, at M: the conductivity mass is 1.0, and α uses ⟨√m⟩² = 1.2. Summed over the polar modes, α is 4.15, and with a mean phonon of 21 meV the length √(ħ/2mω) is 12.3 Å. The polaron is bound by 92.9 meV, and its mass is 3.5. With the band's anisotropy, the coupling adds to the polaron's mass, to first order, as α = 5.06 would in a round band. By direction and band, the masses run from about 0.70 to 6.7 or more, so one mass stands for them only roughly.", "Holes, at A: the conductivity mass is 2.6, and α uses ⟨√m⟩² = 4.1. Summed over the polar modes, α is 7.59, and with a mean phonon of 21 meV the length √(ħ/2mω) is 6.7 Å. The polaron is bound by 187 meV, and its mass is 140. With the band's anisotropy, the coupling adds to the polaron's mass, to first order, as α = 11.93 would in a round band. By direction and band, the masses run from about 0.96 to 17 or more, so one mass stands for them only roughly. The polaron's binding and mass count as no value, since so strongly coupled a carrier may well trap itself and hop, which a large polaron's model doesn't describe. Another valley at X, 0.09 eV further from the gap, is left out.", "Each band within 0.12 eV of an edge is calculated out to 0.4 Å⁻¹ from it, and interpolated smoothly between the calculated directions. The conductivity mass is from the carriers' mean squared speed in those bands, by Boltzmann's weights. Their kT is set to two fifths of the phonons' energy, so that a parabolic band's current would be carried at that energy.", "For the coupling and the range of masses, a band is taken as a parabola in each direction, which understates α and the polaron's mass where it flattens further out. Where it doesn't reach the phonons' energy, the parabola is fitted where it comes nearest to that, and is rough. In the coupling, a split-off band counts by its Boltzmann factor at 300 K, or is left out if it's over 0.04 eV away and flat in some direction. A polaron's mass is the conductivity mass times the factor that Feynman's whole solution gives for the ellipsoid that best fits its band."]}, "run_times": {"this_property": ["r²SCAN+rVV10 finite-difference Γ-point phonons with their ground state (7 atoms, 72 k-points): 16 s on 16 vCPUs (AMD EPYC).", "r²SCAN DFPT permittivity and Born charges with their ground state (7 atoms, 72 k-points, further k-points of its own for the field's response): 20 s on 4 vCPUs (AMD EPYC).", "r²SCAN+rVV10 single point with band energies, 8 runs (7 atoms, 48 k-points): from 6 s (bands at 1 k-point) to 12 s (bands at 49 k-points) on 4 vCPUs (AMD EPYC), summing to 59 s.", "r²SCAN+rVV10 single point with band energies, 5 runs (7 atoms, 48 k-points, bands at 5 k-points): 6 to 8 s each on 4 vCPUs (Intel Xeon), summing to 35 s.", "Together these used 12 vCPU-minutes."]}}